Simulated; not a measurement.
{"formula": "Pt2Al1.5In1.5", "space_group": "P-3m1", "property": "random alloy", "of": {"alloy": "Pt2(Al1-xInx)3", "x": 0.5}, "method": {"name": "r²SCAN on a special quasirandom cell of 60 atoms, at 0 K and without the entropy of mixing", "program": "The DFT code, and icet 4.0 for the arrangement", "known_error": "We have no test on such alloys, and in our tests on eight alloys of two metals, the mixing energy missed the measured or fitted one by 17 meV per atom on average, and by 48 in Cu–Au."}, "notes": ["Neither end member was found to have moments, and the cell was calculated without spin.", "Al is spread evenly over 2 kinds of site, though real atoms may prefer one.", "The formation energy is relative to fcc Pt, tetragonal In and fcc Al.", "Our list of phases has no other structure of this formula, so none was compared."], "structure": {"cell": {"a": 4.404, "c": 5.395}, "sites": [["Pt", "2d", "1/3", "2/3", 0.165], [{"Al": 0.5, "In": 0.5}, "1a", 0, 0, 0], [{"Al": 0.5, "In": 0.5}, "2d", "1/3", "2/3", 0.6484]], "relaxed_in": "r²SCAN", "starting_structure": "one between the relaxed Pt2Al3 and Pt2In3, both begun in the structure of Pt2Al3, which is a calculated one from the Materials Project"}, "values": {"mixing_energy_meV_per_atom": 51.9, "interaction_parameter_eV_per_shared_site": 0.346, "formation_energy_eV_per_atom": -0.79, "density_g_per_cm3": 11.05, "volume_Å3_per_atom": 18.12, "volume_above_vegards_law_percent": 1.0}, "ground_state": {"method": "r²SCAN", "program": "dft", "energy_above_hull_meV_per_atom": 87}, "notes_on_the_results": {"notes": ["Among measured and predicted phases the hull is of PtIn2 (Fm-3m), PtAl (P2_13) and Pt2Al3 (P-3m1), and lies 35 meV per atom below the end members in this structure, from which the mixing energy is taken.", "The mixing energy takes the end members on the cell's own k-points, and would be 51.9 meV per atom with them on their usual meshes. In our tests on small cells of metals, the k-points left errors of up to 4 meV per atom in the mixing energy.", "The structure is the supercell's average, in Pt2Al3's symmetry, and the atoms lie up to 0.28 Å from its sites. A learned potential took the relaxation's first steps, and DFT finished it."]}, "run_times": {"this_property": ["r²SCAN single point, 12 runs (5 atoms): from 2 s (525 k-points, light settings) to 33 s (1,200 k-points) on 4 vCPUs (AMD EPYC), summing to 2.2 min.", "r²SCAN single point (60 atoms, 100 k-points): 8.1 min on 16 vCPUs (AMD EPYC).", "r²SCAN relaxation, 2 runs (5 atoms): 8 s (525 k-points, 4 steps) and 24 s (448 k-points, 5 steps) on 4 vCPUs (AMD EPYC).", "r²SCAN relaxation, 2 runs: 7 s (5 atoms, 1,152 k-points, 3 steps) and 17 min (60 atoms, 48 k-points, 5 steps) on 16 vCPUs (AMD EPYC).", "r²SCAN single point with band energies, 2 runs (5 atoms): 11 s (800 k-points, bands at 330 k-points) and 15 s (525 k-points, bands at 231 k-points) on 4 vCPUs (AMD EPYC).", "r²SCAN single point with density of states (5 atoms, 288 k-points, 2,304-point k-mesh for the density of states): 7 s on 4 vCPUs (AMD EPYC).", "r²SCAN+SOC single point with density of states (5 atoms, 288 k-points, 2,304-point k-mesh for the density of states): 13 s on 16 vCPUs (AMD EPYC).", "The learned potential PET-MAD, first guess at the structure, which DFT may not use (5 atoms): 12 s on 4 vCPUs (AMD EPYC).", "The learned potential PET-MAD, relaxations of the shaken end members, with the choice of their supercell (60 atoms): 24 s on 4 vCPUs (AMD EPYC).", "icet and the learned potential PET-MAD, search for a special quasirandom structure, and its relaxation to start DFT from (60 atoms): 28 s on 4 vCPUs (AMD EPYC).", "Together these used 7.0 vCPU-hours.", "Of these, the runs added for a random alloy's supercell (methods run: r²SCAN, a learned potential) used 6.9 vCPU-hours.", "A calculation may also rest on runs that weren't added for it.", "Its runs, timed or not, include those on its pure end members."]}}